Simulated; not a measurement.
{"formula": "Sr2MgGeN", "space_group": "P4/mmm", "property": "electric field gradients and quadrupole couplings", "method": {"name": "r²SCAN", "program": "dft", "known_error": "In our tests on 74 crystals, 83 quadrupole couplings of various elements lay typically 10% from the measured ones, and within 25% four times in five, though small ones can be far off."}, "notes": ["The gradients are for atoms at rest. Vzz is the tensor's principal value of largest size. A coupling is the size of eQVzz/h, for the isotope's tabulated quadrupole moment Q (Stone, IAEA, INDC(NDS)-0833, 2021)."], "caution": "Some of these results are doubtful; see the notes after them.", "structure": {"cell": {"a": 5.364, "c": 4.052}, "sites": [["Sr", "2e", 0, 0.5, 0.5], ["Mg", "1a", 0, 0, 0], ["Ge", "1c", 0.5, 0.5, 0], ["N", "1b", 0, 0, 0.5]], "relaxed_in": "r²SCAN", "starting_structure": "a calculated one from the Alexandria database"}, "values": {"sites": {"Sr": {"Vzz_1e21_V_per_m2": -11.3, "asymmetry": 0.22, "isotope": "87Sr", "quadrupole_coupling_size_MHz": 83.5, "highest_NQR_line_MHz": 13.9}, "Mg": {"Vzz_1e21_V_per_m2": -6.86, "asymmetry": 0.0, "isotope": "25Mg", "quadrupole_coupling_size_MHz": 33.0, "highest_NQR_line_MHz": 9.91}, "Ge": {"Vzz_1e21_V_per_m2": 15.7, "asymmetry": 0.0, "isotope": "73Ge", "quadrupole_coupling_size_MHz": 74.4, "highest_NQR_line_MHz": 12.4}, "N": {"Vzz_1e21_V_per_m2": 2.16, "asymmetry": 0.0, "Vzz_axis": "along c (towards a neighbouring Mg)", "isotope": "14N", "quadrupole_coupling_size_MHz": 1.07, "highest_NQR_line_MHz": 0.8}}}, "ground_state": {"method": "r²SCAN", "program": "dft", "energy_above_hull_meV_per_atom": 132, "magnetic_order": "none"}, "notes_on_the_results": {"notes": ["By Löwdin's projections, N's p orbital along the axis of Vzz holds 1.49 electrons, and the two across it 1.54 each on average. These counts move charge from anions to cations, so they compare only between sites with like neighbours, and to about 0.03 electron. In our tests an imbalance of under 0.2 electron followed the gradient poorly.", "At Sr, Mg and Ge, a coarser mesh of k-points may change the gradient by up to a quarter, or by 0.04 × 10²¹ V/m² where it is small."]}, "run_times": {"this_property": ["r²SCAN single point with electric field gradients, 2 runs (5 atoms): 15 s (1,568 k-points) and 23 s (3,380 k-points) on 4 vCPUs (AMD EPYC).", "r²SCAN single point (5 atoms, 768 k-points): 12 s on 4 vCPUs (AMD EPYC).", "Together these used 3.3 vCPU-minutes."]}}